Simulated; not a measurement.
{"formula": "Sc2TeSe", "space_group": "P6_3/mmc", "property": "band gap", "method": {"name": "HSE06, without phonons or spin–orbit coupling, but for the values that name the coupling", "program": "dft", "known_error": "In our tests HSE06 closed several narrow gaps, of up to 0.3 eV, and an optical one of 0.75 eV. A zero can also be false where the real crystal has a lower symmetry."}, "notes": ["The calculation keeps the crystal's symmetry, so it could miss a gap that needs orbitals or charges to order, or atoms to pair."], "caution": "The crystal's structure or ground state is in some doubt; see the notes after the results.", "structure": {"cell": {"a": 3.958, "c": 13.312}, "sites": [["Sc", "4f", "1/3", "2/3", 0.6075], ["Te", "2c", "1/3", "2/3", 0.25], ["Se", "2a", 0, 0, 0]], "relaxed_in": "r²SCAN", "starting_structure": "a guess, made by putting other elements into another crystal's structure, and relaxing or resizing it with learned potentials"}, "values": {"band_gap_eV": 0.0, "band_gap_with_spin_orbit_eV": 0.0}, "ground_state": {"method": "r²SCAN", "program": "dft", "energy_above_hull_meV_per_atom": 0, "band_gap_eV": 0.0, "band_gap_with_spin_orbit_eV": 0.0, "magnetic_order": "none"}, "notes_on_the_results": {"notes": ["When HSE06 is made self-consistent with spin–orbit coupling, there is still no gap.", "The remaining notes are on the crystal's structure and ground state.", "Learned potentials relaxed some other structures of this formula and put them higher, and DFT didn't calculate them, so one may still be lower."]}, "run_times": {"this_property": ["HSE06 single point with band energies (8 atoms, 98 k-points, bands at 9 k-points): 1.8 min on 16 vCPUs (AMD EPYC).", "r²SCAN+SOC single point with band energies (8 atoms, 243 k-points, with a search for the band edges over many further k-points): 12 s on 16 vCPUs (AMD EPYC).", "HSE06+SOC single point with band energies (8 atoms, 98 k-points, bands at 4 k-points): 4.2 min on 32 vCPUs (AMD EPYC).", "Together these used 2.7 vCPU-hours."]}}